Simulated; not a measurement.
{"formula": "Ta4NiGe", "space_group": "I422", "property": "electric field gradients and quadrupole couplings", "method": {"name": "r²SCAN", "program": "our DFT code", "known_error": "In our tests on 74 crystals, 83 quadrupole couplings of various elements lay typically 10% from the measured ones, and within 25% four times in five, though small ones can be far off."}, "notes": ["The gradients are for atoms at rest. Vzz is the tensor's principal value of largest size. A coupling is the size of eQVzz/h, for the isotope's tabulated quadrupole moment Q (Stone, IAEA, INDC(NDS)-0833, 2021).", "Spin–orbit coupling is left out, which can move the gradients at and beside Ta. In our tests it moved some heavy elements' by next to nothing, and Bi's in Bi₂Se₃ by over half.", "The gradient at Ni is less sure than the known error says. In our repeats of gradients over 0.3 × 10²¹ V/m² that passed our other checks, our DFT code's and VASP's sizes differed by over a quarter at 17 of 48 sites of Ni and 12 of 44 of Ir, against 4% of all others."], "caution": "Some of these results are doubtful; see the notes after them.", "values": {"sites": {"Ta": {"Vzz_1e21_V_per_m2": -14.6, "asymmetry": 0.34, "isotope": "181Ta", "quadrupole_coupling_size_MHz": 1120, "highest_NQR_line_MHz": 237}, "Ni": {"Vzz_1e21_V_per_m2": 3.69, "asymmetry": 0.0, "isotope": "61Ni", "quadrupole_coupling_size_MHz": 14.5, "highest_NQR_line_MHz": 7.23}, "Ge": {"Vzz_1e21_V_per_m2": 4.58, "asymmetry": 0.0, "Vzz_axis": "along c (towards a neighbouring Ni)", "isotope": "73Ge", "quadrupole_coupling_size_MHz": 21.7, "highest_NQR_line_MHz": 3.61}}}, "structure": {"cell": {"a": 6.216, "c": 4.998}, "sites": [["Ta", "8j", 0.3423, 0.8423, 0.25], ["Ni", "2a", 0, 0, 0], ["Ge", "2b", 0, 0, 0.5]], "relaxed_in": "r²SCAN", "starting_structure": "a guess, made by putting other elements into another crystal's structure, and relaxing or resizing it with learned potentials"}, "ground_state": {"method": "r²SCAN", "program": "our DFT code", "energy_above_hull_meV_per_atom": 0, "magnetic_order": "none"}, "notes_on_the_results": {"notes": ["By Löwdin's projections, Ge's p orbital along the axis of Vzz holds 1.07 electrons, and the two across it 1.11 each on average. These counts move charge from anions to cations, so they compare only between sites with like neighbours, and to about 0.03 electron. In our tests an imbalance of under 0.2 electron followed the gradient poorly.", "At Ta and Ni, a coarser mesh of k-points may change the gradient by up to a quarter, or by 0.04 × 10²¹ V/m² where it is small.", "The remaining notes are on the crystal's structure and ground state.", "Learned potentials relaxed some other structures of this formula and put them higher, and DFT didn't calculate them, so one may still be lower."]}, "run_times": {"this_property": ["Our DFT code, r²SCAN single point with electric field gradients (6 atoms, 17×17×17 k-mesh): 19 s on 16 vCPUs (AMD EPYC).", "Our DFT code, r²SCAN single point with electric field gradients (6 atoms, 13×13×13 k-mesh): 42 s on 4 vCPUs (AMD EPYC).", "Our DFT code, r²SCAN single point (6 atoms, 10×10×10 k-mesh): 26 s on 4 vCPUs (AMD EPYC).", "Together these used 9.6 vCPU-minutes."]}}